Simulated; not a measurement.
{"formula": "ZnBe2S3", "space_group": "Fdd2", "property": "point defect", "of": {"defect": "Pm on Zn's site"}, "method": {"name": "HSE06 supercell at one k-point, with the atoms held where r²SCAN left them after a search in PBEsol, and corrected for its size, with the 4f electrons of Pm held in the core, as many as Pm³⁺ has", "program": "VASP 6.6.1, with our DFT code for the band gap and the permittivities, and pydefect 0.10.1 for the correction", "known_error": "This sort of defect wasn't checked systematically, but donors' levels deeper than 0.1 eV were 0.3 eV from measured ones on average, and anion vacancies' 0.5 eV; any level at which the 4f shell of Pm gains or loses an electron is missing, and so is any charge that needs one."}, "notes": ["Charges from +1 to −3 were calculated, in a supercell of 72 atoms whose images lie 10.0 Å apart. There, at one mean-value k-point, away from Γ, VASP relaxed 22 defect structures with PBEsol, and then, with r²SCAN, the best at each charge that the defect held. A relaxation stops, often at its first step in the second functional, once it is predicted to gain under 4 meV more in the first or 8 meV in the second, and that gain is counted. One that runs out of steps may have up to 50 meV left. The size correction (after Kumagai and Oba) uses a static permittivity of 7.7 to 7.8 by axis.", "The 4f electrons of Pm are held in the core, so any band edge, level or trapping that they would bring is left out.", "Only the nearest neighbours are listed, so longer bonds may be left out.", "The remaining notes are on the crystal's structure and ground state.", "The gap in r²SCAN is typically 20 to 30% too narrow, by our tests."], "caution": "Some of these results are doubtful; see the notes after them.", "values": {"host_band_gap_eV": 4.1, "stable_charges": [1, 0, -1], "further_charges_may_be_stable": true, "transition_levels": [{"charges": "+1/0", "above_valence_band_eV": 3.47, "below_conduction_band_eV": 0.63}, {"charges": "0/-1", "above_valence_band_eV": 3.99, "below_conduction_band_eV": 0.11}]}, "structure": {"cell": {"a": 7.148, "b": 21.424, "c": 10.031}, "sites": [["Zn", "16b", 0.0017, 0.1696, 0], ["Be", "8a", 0, 0, 0.0005], ["Be", "8a", 0, 0, 0.4999], ["Be", "16b", 0.0009, 0.1656, 0.4991], ["S", "16b", 0.0018, 0.2576, 0.1332], ["S", "16b", 0.0161, 0.4212, 0.6233], ["S", "16b", 0.0162, 0.0825, 0.6174]], "relaxed_in": "r²SCAN", "starting_structure": "a calculated one from the Alexandria database"}, "ground_state": {"method": "r²SCAN", "program": "our DFT code", "energy_above_hull_meV_per_atom": 19, "magnetic_order": "none"}, "notes_on_the_results": {"notes": ["VASP then ran HSE06 on four of the defect's structures and on the perfect cell, with the atoms held. Those are the states that were stable in r²SCAN or might become so, and the hybrid hasn't tested any other charge. The valence-band top is the perfect cell's highest level, moved by r²SCAN's step from its k-point to the true top, and the gap of 4.1 eV is HSE06's by our DFT code.", "As the Fermi level rises through the gap, the defect's charge goes from +1 to 0, then −1. (+1/0) lies 3.47 eV above the valence-band top and 0.63 eV below the conduction-band bottom. (0/−1) lies 3.99 eV above the valence-band top and 0.11 eV below the conduction-band bottom.", "Counting from the valence-band top, the study from r²SCAN's energies, in the same gap, has (+1/0) at 3.21 eV. That study's energy at a charge of 0 isn't plain r²SCAN's, whose self-interaction tends to spread a carrier. The trapped electron's energy is taken from its orbital, as calculated in the same structure without that carrier.", "At a charge of +1, it has 4 S at 2.60 Å, where Zn had 4 S at 2.31 Å. At a charge of 0, with one unpaired electron and 78% of the atoms' spin on one Pm, it has 4 S at 2.59 to 2.70 Å, where Zn had 4 S at 2.31 Å, and lies 0.4 Å off the site. At a charge of −1, it has 4 S at 2.57 to 2.81 Å and 1 Zn at 2.85 Å, where Zn had 4 S at 2.31 Å, and lies 0.5 Å off the site, and one Zn atom has moved 1.2 Å towards the defect's site.", "With self-interaction taken out, the study in r²SCAN traps an electron 0.90 eV from the conduction-band bottom, at a charge of 0. Methods can differ by half an eV or more on such a carrier, even on one structure.", "No starting structure put a second electron into the first one's distortion, so a state with two may lie lower than any here, which would deepen its level or add one.", "The level (0/−1) lies so near the conduction-band bottom that the charge −1 may not be stable. HSE06 often makes so wide a gap too narrow, by a few tenths of an eV or, in the widest, by over 2 eV, so levels may lie further from one edge or both than is given, and one just inside the true gap may be missed."]}, "run_times": {"this_property": ["Our DFT code, r²SCAN single point (24 atoms, 32 k-points): 13 s on 4 vCPUs (Intel Xeon).", "Our DFT code, HSE06 single point with band energies (24 atoms, 15 k-points, bands at 1 k-point): 45 s on 16 vCPUs (AMD EPYC).", "Our DFT code, r²SCAN single point with band energies (24 atoms, 63 k-points, bands at 4 k-points): 18 s on 4 vCPUs (Intel Xeon).", "Our DFT code, r²SCAN DFPT Γ-point phonons, permittivity and Born charges with their ground state (24 atoms, 32 k-points, further k-points of its own for the field's response): 78 s on 16 vCPUs (AMD EPYC).", "pydefect, finite-size charge corrections, 33 runs: 1 to 4 s each on 4 vCPUs (AMD EPYC), summing to 83 s.", "Its runs, timed or not, include those on the perfect crystal, and the semilocal search for the defect's structures."]}}